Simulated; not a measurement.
{"series": "Selective deposition: each precursor, with no inhibitor, on two surfaces. The first is bare Ru(0001), and the second is amorphous Si₂N₂O with 1.7 NH₂, 3.4 OH and 3.4 NH per nm²", "what_changes": "the precursor", "about": "These values are gathered from the members' own records, and the series may have further members that aren't given here. A pair of members is compared in the methods that have both. The methods disagree on it if two put it in opposite orders, each by more than any stated margin, and it's otherwise too close to tell if one is within that margin. Signs are counted likewise. A percentage is null where the mean size is within the margin. Agreement between methods doesn't show that they're right.", "quantities": [{"quantity": "log₁₀ of the precursor's uptake on the first surface over that on the second, at 250 °C", "methods_and_checks": ["Plane-wave PAW DFT, on periodic slabs. Learned potentials quenched any glass and proposed the poses and paths, and r²SCAN+rVV10 refined the lowest, so it gives the structures, bond lengths and charges. The other functionals' energies are single points on those structures, with hybrids only where the slab has a gap. A lower pose or path may exist, and only a few sorts of first reaction were searched. Rates are by transition-state theory, with the precursor at 10 Pa, and some vibrations only estimated. They can't exceed the collisions, so methods that reach that limit agree whatever their barriers. The precursor's uptake is how often an empty site gains it for at least a second. Where the bound molecule stays that long, every collision is assumed to count, less any that a calculated saddle before that state turns back. Otherwise it's the collisions times the chance of its likeliest reaction that leaves its central atom there. It has a range where a product can fall back or carry that atom off, or where the whole molecule, if it ignored its neighbours, would fill most sites but leaves within a second, as the further step that uses that state up takes a second or no time. Where r²SCAN+rVV10 has a by-product leave within that second, its calculated exit is the further step, and gives no range. A method that gives a member such a range has no value for it, so the tallies leave it out, and can overstate the agreement. An H that splits off on a metal is assumed not to return. rev-vdW-DF2 and optB88-vdW are close kin, so their agreement shows little. A star marks what is bound to the surface, and ·H a molecule or ligand that has taken up a hydrogen. This method's transition states missed our check against measurements: r²SCAN+rVV10 put 18 of 19, mostly of small molecules on silicon and metals, lower against the gas than experiments do, and was off by 0.38 eV on average (76% of their mean size, or 3.7 decades in a rate at 250 °C), and rev-vdW-DF2 by 0.30 eV (59%). A second check judged r²SCAN+rVV10's mean errors by pass marks that we fixed beforehand. Its measurements are mostly of small molecules, and its desorptions mostly of weakly bound ones, near 200 K. The 55 free-energy barriers to desorption from metals were 22% off, mostly too high, which passes, but is no better than guessing one value for all (rev-vdW-DF2 was 30% off, mostly too low, and misses). Without Au and Ag r²SCAN+rVV10's error is 32%, which would miss. The 31 on bare oxides and graphite were 18% off, which passes (rev-vdW-DF2 was 29% off, and misses). The 20 prefactors of desorption were 1.5 decades off, mostly too high, which only just passes, but is no better than guessing one value for all. The 16 free-energy barriers to a first reaction on metals were 26% off, mostly too low, which misses (rev-vdW-DF2 was 26% off, mostly too low, and misses). The 14 free-energy barriers to a layer's decomposition on metals were 51% off, mostly too high, which misses, and is no better than guessing one value for all (rev-vdW-DF2 was 50% off, and misses). The worst was four times too high, in a perfect layer that left its fragments no free site, and 3 more layers gave no value. The 10 chances that a precursor reacts at a collision were 4.2 decades off, too high in 8, which misses, and is no better than guessing one value for all (rev-vdW-DF2 was 4.0 decades off, too high in 8, and misses). About half of those references are our estimates from the dose that saturates a face, whereas the calculation is for its best site. The 12 chances that H₂ or CH₄ reacts at a collision with a metal were 1.6 decades off, too high in 12, which passes (rev-vdW-DF2 was 1.0 decades off, too high in 10, and passes). The 43 full layers' densities were 27% off, which misses. On metals the outcome was right for 42 of 43 molecules that react on heating, and 18 of 27 that leave whole, which misses. Another 5 of its slowest cases hadn't ended. No rate was checked for a precursor of Mo, Ru or Hf, on a native oxide, or for any precursor on a layer. Such calculations failed our test of whether they predict a measured selectivity. A kinetic rule, which we fixed beforehand, turned their energies into a call of growth on one surface, on the other, or with no selectivity. It was right for 22 of 50 published cases (44%), where always saying “no selectivity” is right for 25. Of the 25 selective cases it got 6 and had 3 backwards, and it called 9 of the other 25 selective. Where all the functionals agreed it was right for 19 of 38. On 24 further cases it got 11, as does that same guess. This tests the slabs, the energies and that rule together, and says nothing of any one energy's accuracy. The simpler comparisons of rates that are given here weren't tested themselves, and neither they nor the methods' agreement should be read as a forecast of whether or where a film grows. Each surface is one small, ideal patch, which is taken to stay as it is. A rate is that of the most reactive site that was found, however scarce, so a face with few such sites can seem as reactive as one with many. Steps, grain boundaries, dirt, later reactions, the precursor's decomposition in the gas and the growth of nuclei are left out, so a ratio of first steps' rates isn't a film's selectivity."], "members": [{"member": "Ru(EtCp)₂ [bis(ethylcyclopentadienyl)ruthenium]", "note": "By r²SCAN+rVV10, on Ru(0001) the precursor binds by 3.2 eV and stays, and is assumed to be taken up at every collision, which is an upper limit, as any barrier on its way in is left out. On Ru(0001) its bound state already has a bond far longer than in the gas, and so is partly reacted. On Si₂N₂O the precursor is taken up by reacting (N–H* + Ru(EtCp)₂ → N–Ru(EtCp)* + EtCpH), at under 10^-10 s⁻¹. On Si₂N₂O part of that reaction's way has no calculated top, so the rate may be too high. Its calculated uptake is at least tenfold faster on Ru(0001) by all 3 methods. Its binding on Ru(0001) has these doubts. The bound molecule comes within 2.3 Å of its periodic image, so its energy includes that contact. The bound molecule has a bond far longer than in the gas (Ru–C, by 114%), so it's only loosely called whole. Its binding, and the barriers that count from it, are those of a molecule that has already opened or partly come apart. Its reaction on Si₂N₂O has these doubts. Its rate, and any one energy for its whole equation, let the by-product leave as the product takes its settled form, which has more bonds to the face. No barrier to that was searched for, so the rate is an upper limit.", "r²SCAN+rVV10": 19.2, "rev-vdW-DF2": 19.1, "optB88-vdW": 16.7}, {"member": "Ru(PhEt)(Et-chd) [(1-ethyl-1,4-cyclohexadiene)(ethylbenzene)ruthenium]", "note": "By r²SCAN+rVV10, on Ru(0001) the precursor binds by 3.4 eV and stays, and is assumed to be taken up at every collision, which is an upper limit, as any barrier on its way in is left out. On Ru(0001) its bound state already has a bond far longer than in the gas, and so is partly reacted. On Si₂N₂O the precursor is taken up by reacting (O–H* + Ru(PhEt)(Et-chd) → O–Ru(PhEt)(Et-chd·H)*), at under 10^-10 s⁻¹, or at very roughly 10^-8 s⁻¹ if the product of another path (O–H* + Ru(PhEt)(Et-chd) → O–Ru(Et-chd)(PhEt·H)*), which can fall back, is used up at once. On Si₂N₂O that reaction may have an easier way than the one that is given, so the rate may be too low. Its calculated uptake is at least tenfold faster on Ru(0001) by all 3 methods. Its binding on Ru(0001) has these doubts. The bound molecule comes within 2.3 Å of its periodic image, so its energy includes that contact. The bound molecule has a bond far longer than in the gas (Ru–C, by 91%), so it's only loosely called whole. Its binding, and the barriers that count from it, are those of a molecule that has already opened or partly come apart. Its binding on Si₂N₂O has these doubts. D3's coefficients for Ru switch near these structures, by a step of about 0.13 eV for each such atom, so HSE06-D3(BJ)'s values are less sure. "}, {"member": "Ru(tmm)(CO)₃ [tricarbonyl(trimethylenemethane)ruthenium]", "note": "By r²SCAN+rVV10, on Ru(0001) the precursor binds by 4.2 eV and stays, and is assumed to be taken up at every collision, which is an upper limit, as any barrier on its way in is left out. On Ru(0001) its bound state already has a bond far longer than in the gas, and so is partly reacted. On Si₂N₂O the precursor is taken up by reacting (O–H* + Ru(tmm)(CO)₃ → O–Ru(CO)₃(tmm·H)*), at about 10^-6 s⁻¹, or at about 10^-4 s⁻¹ if that product, which can fall back, is used up at once. Its calculated uptake is at least tenfold faster on Ru(0001) by all 3 methods. Its binding on Ru(0001) has these doubts. The bound molecule has a bond far longer than in the gas (Ru–C, by 61%), so it's only loosely called whole. Its binding, and the barriers that count from it, are those of a molecule that has already opened or partly come apart. Its reaction on Si₂N₂O has these doubts. Its reaction energy is that of a lower form of the product, to which no way was calculated."}, {"member": "RuO₄ [ruthenium tetroxide]", "note": "By r²SCAN+rVV10, on Ru(0001) the precursor binds by 4.8 eV and stays, and is assumed to be taken up at every collision, which is an upper limit, as any barrier on its way in is left out. On Si₂N₂O the precursor is taken up by reacting (O–H* + RuO₄ → O–RuO₃(OH)*), at under 10^-10 s⁻¹, or at about 10^-4 s⁻¹ if that product, which can fall back, is used up at once. Its calculated uptake is at least tenfold faster on Ru(0001) by all 3 methods. Its binding on Ru(0001) has these doubts. The search for poses also met a reacted state (RuO₄ → RuO₂* + O* + O*) at about -6.7 eV in r²SCAN+rVV10, below the bound molecule and every product on the surface that is given. No path to it is given, so the molecule may be held more firmly than these values and rates suggest. One of its paths starts from a minimum at about -5.3 eV in r²SCAN+rVV10, which lies below the bound molecule but wasn't counted as whole. A molecule that settles there is held more firmly, and may face higher barriers, than is given. Its binding on Si₂N₂O has these doubts. In r²SCAN+rVV10 the bound molecule closes the slab's gap, so part of an electron has probably moved between them, and the binding may depend more than usual on the cell and the functional."}]}, {"quantity": "the precursor's binding energy on the first clean surface less that on the second, in eV, which is negative where the first binds it more strongly", "methods_and_checks": ["Plane-wave PAW DFT, on periodic slabs. Learned potentials quenched any glass and proposed the poses and paths, and r²SCAN+rVV10 refined the lowest, so it gives the structures, bond lengths and charges. The other functionals' energies are single points on those structures, with hybrids only where the slab has a gap. A lower pose or path may exist, and only a few sorts of first reaction were searched. This method's transition states missed our check against measurements: r²SCAN+rVV10 put 18 of 19, mostly of small molecules on silicon and metals, lower against the gas than experiments do, and was off by 0.38 eV on average (76% of their mean size, or 3.7 decades in a rate at 250 °C), and rev-vdW-DF2 by 0.30 eV (59%). A second check judged r²SCAN+rVV10's mean errors by pass marks that we fixed beforehand. Its measurements are mostly of small molecules, and its desorptions mostly of weakly bound ones, near 200 K. The 55 free-energy barriers to desorption from metals were 22% off, mostly too high, which passes, but is no better than guessing one value for all (rev-vdW-DF2 was 30% off, mostly too low, and misses). Without Au and Ag r²SCAN+rVV10's error is 32%, which would miss. The 31 on bare oxides and graphite were 18% off, which passes (rev-vdW-DF2 was 29% off, and misses). The 20 prefactors of desorption were 1.5 decades off, mostly too high, which only just passes, but is no better than guessing one value for all. The 16 free-energy barriers to a first reaction on metals were 26% off, mostly too low, which misses (rev-vdW-DF2 was 26% off, mostly too low, and misses). The 14 free-energy barriers to a layer's decomposition on metals were 51% off, mostly too high, which misses, and is no better than guessing one value for all (rev-vdW-DF2 was 50% off, and misses). The worst was four times too high, in a perfect layer that left its fragments no free site, and 3 more layers gave no value. The 10 chances that a precursor reacts at a collision were 4.2 decades off, too high in 8, which misses, and is no better than guessing one value for all (rev-vdW-DF2 was 4.0 decades off, too high in 8, and misses). About half of those references are our estimates from the dose that saturates a face, whereas the calculation is for its best site. The 12 chances that H₂ or CH₄ reacts at a collision with a metal were 1.6 decades off, too high in 12, which passes (rev-vdW-DF2 was 1.0 decades off, too high in 10, and passes). The 43 full layers' densities were 27% off, which misses. On metals the outcome was right for 42 of 43 molecules that react on heating, and 18 of 27 that leave whole, which misses. Another 5 of its slowest cases hadn't ended. No rate was checked for a precursor of Mo, Ru or Hf, on a native oxide, or for any precursor on a layer. These are calculated steps on ideal slabs, and no forecast of whether or where a film grows, even where the methods agree. A rule that we built on such steps called 22 of 50 published cases of selective deposition rightly (44%), where always saying “no selectivity” gets 25."], "members": [{"member": "Ru(EtCp)₂ [bis(ethylcyclopentadienyl)ruthenium]", "note": "Its binding on Ru(0001) has these doubts. The bound molecule comes within 2.3 Å of its periodic image, so its energy includes that contact. The bound molecule has a bond far longer than in the gas (Ru–C, by 114%), so it's only loosely called whole. Its binding, and the barriers that count from it, are those of a molecule that has already opened or partly come apart.", "r²SCAN+rVV10": -2.19, "rev-vdW-DF2": -1.86, "optB88-vdW": -1.48}, {"member": "Ru(PhEt)(Et-chd) [(1-ethyl-1,4-cyclohexadiene)(ethylbenzene)ruthenium]", "note": "Its binding on Ru(0001) has these doubts. The bound molecule comes within 2.3 Å of its periodic image, so its energy includes that contact. The bound molecule has a bond far longer than in the gas (Ru–C, by 91%), so it's only loosely called whole. Its binding, and the barriers that count from it, are those of a molecule that has already opened or partly come apart. Its binding on Si₂N₂O has these doubts. D3's coefficients for Ru switch near these structures, by a step of about 0.13 eV for each such atom, so HSE06-D3(BJ)'s values are less sure. ", "r²SCAN+rVV10": -2.42, "rev-vdW-DF2": -1.98, "optB88-vdW": -1.62}, {"member": "Ru(tmm)(CO)₃ [tricarbonyl(trimethylenemethane)ruthenium]", "note": "Its binding on Ru(0001) has these doubts. The bound molecule has a bond far longer than in the gas (Ru–C, by 61%), so it's only loosely called whole. Its binding, and the barriers that count from it, are those of a molecule that has already opened or partly come apart.", "r²SCAN+rVV10": -3.44, "rev-vdW-DF2": -2.9, "optB88-vdW": -2.33}, {"member": "RuO₄ [ruthenium tetroxide]", "note": "Its binding on Ru(0001) has these doubts. The search for poses also met a reacted state (RuO₄ → RuO₂* + O* + O*) at about -6.7 eV in r²SCAN+rVV10, below the bound molecule and every product on the surface that is given. No path to it is given, so the molecule may be held more firmly than these values and rates suggest. One of its paths starts from a minimum at about -5.3 eV in r²SCAN+rVV10, which lies below the bound molecule but wasn't counted as whole. A molecule that settles there is held more firmly, and may face higher barriers, than is given. Its binding on Si₂N₂O has these doubts. In r²SCAN+rVV10 the bound molecule closes the slab's gap, so part of an electron has probably moved between them, and the binding may depend more than usual on the cell and the functional.", "r²SCAN+rVV10": -4.19, "rev-vdW-DF2": -3.67, "optB88-vdW": -3.58}]}]}